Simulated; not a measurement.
{"formula": "YPaGe2O8", "space_group": "I-4m2", "property": "effective masses", "method": {"name": "r²SCAN without spin–orbit coupling or phonons, as the bare bands' conductivity masses, averaged over each edge's carriers at 300 K", "program": "Our DFT code and BoltzTraP2 26.3.1"}, "notes": ["A carrier's mass is the harmonic mean over directions.", "The distance to the next band is the least at one k-point, among the states within 0.1 eV of the edge.", "A density-of-states mass gives the effective density of states at 300 K, and can lie under the conductivity mass where a band isn't parabolic.", "Values are capped at 50 mₑ. A heavier mass is only rough, and the interpolation's noise can make it far too light.", "In reality an actinide's 5f bands are much changed by spin–orbit coupling and by correlation, which are left out, so the figures for any edge that is made of them are only a rough guide.", "Coordinates of k are in the reciprocal axes of the conventional cell.", "The remaining notes are on the crystal's structure and ground state.", "Few compounds of Pa have been made, so a missing competing phase is likelier than usual.", "Where empty 5f levels set the gap, that in r²SCAN can be far narrower than a hybrid functional's, and we haven't tested it against measurement.", "With spin–orbit coupling a gap in r²SCAN is usually too narrow, so it needn't be nearer the real one than the gap without."], "caution": "Some of these results are doubtful; see the notes after them.", "structure": {"cell": {"a": 7.022, "c": 6.416}, "sites": [["Y", "2a", 0, 0, 0], ["Pa", "2c", 0, 0.5, 0.25], ["Ge", "2b", 0, 0, 0.5], ["Ge", "2d", 0, 0.5, 0.75], ["O", "8i", 0.1881, 0, 0.6792], ["O", "8i", 0.3183, 0, 0.0632]], "relaxed_in": "r²SCAN", "starting_structure": "a calculated one from the Alexandria database"}, "values": {"electron_mass_mₑ": 35, "electron_masses_by_direction_mₑ": {"in the ab plane": "over 50", "along c": 16}, "electron_density_of_states_mass_mₑ": 30, "effective_density_of_conduction_states_at_300_K_per_cm3": 4.2e+21, "conduction_bottom_at": "zone-boundary point k = (0.5, 0.5, 0.5)", "distance_to_the_next_conduction_band_eV": 0.0, "hole_mass_mₑ": 2.2, "hole_masses_by_direction_mₑ": {"in the ab plane": 1.6, "along c": 8.9}, "hole_density_of_states_mass_mₑ": 13, "effective_density_of_valence_states_at_300_K_per_cm3": 1.2e+21, "valence_top_at": "zone-boundary point k = (0.5, 0, 0.5)", "distance_to_the_next_valence_band_eV": 0.0}, "ground_state": {"method": "r²SCAN", "program": "our DFT code", "energy_above_hull_meV_per_atom": 23, "magnetic_order": "none"}, "repeats": [{"of": "a calculation of effective masses", "report": ["Carrier masses, on the structure that our DFT code relaxed, by BoltzTraP2 on VASP's bands in r²SCAN without spin–orbit coupling, whose gap is 3.60 eV. They are averaged over the carriers in all of a band edge's valleys at 300 K, with one relaxation time. Below, k is in the reciprocal axes of the conventional cell.", "Electrons, whose edge lies at the zone-boundary point k = (0.5, 0.5, 0.5): 100 mₑ in the ab plane and 16.1 along c, with a harmonic mean of 36.7. Their density-of-states mass, with all bands and valleys, is 25.3 mₑ. At the edge's own wavevector, the next band lies 0.12 eV higher. Among the states within 0.1 eV of the edge, that vertical distance falls to zero.", "Holes, whose edge lies at the zone-boundary point k = (0.5, 0, 0.5): 1.65 mₑ in the ab plane and 8.47 along c, with a harmonic mean of 2.25. Their density-of-states mass, with all bands and valleys, is 13.2 mₑ. At the edge's own wavevector, the next band lies 0.17 eV lower. Among the states within 0.1 eV of the edge, that vertical distance falls to zero.", "A mass over 50 mₑ is only rough, and the interpolation's noise can make it far too light.", "Each run chooses its own uniform k-mesh, which here has 343 points, so part of any difference from another run may be the mesh's.", "In reality an actinide's 5f bands are much changed by spin–orbit coupling and by correlation, which are left out, so the figures for any edge that is made of them are only a rough guide."], "run_times": {"this_calculation": ["BoltzTraP2, band interpolation and Boltzmann transport (12 atoms, 11 bands, 744 irreducible k-points): 32 s on 4 vCPUs (Intel Xeon)."]}}], "notes_on_the_results": {"notes": ["Electrons, whose edge lies at the zone-boundary point k = (0.5, 0.5, 0.5): 96 mₑ in the ab plane and 15.5 along c, with a harmonic mean of 35.2. Their density-of-states mass, with all bands and valleys, is 30.3 mₑ. At the edge's own wavevector, the next band lies 0.12 eV higher. Among the states within 0.1 eV of the edge, that vertical distance falls to zero.", "HSE06 puts the conduction bottom at zone-boundary point k = (0.5, 0, 0.5), so the electrons' masses may differ from these."], "on_the_method": {"known_error": "We have no test on bands as narrow as its electrons', whose masses depend strongly on the functional, and whose real carriers often hop as small polarons."}}, "run_times": {"this_property": ["Our DFT code, r²SCAN single point with band energies (12 atoms, 4×4×4 k-mesh, bands at 40 k-points): 13 s on 4 vCPUs (Intel Xeon).", "Our DFT code, r²SCAN single point with band energies, 5 runs (12 atoms, 4×4×4 k-mesh): from 8 s (bands at 251 k-points) to 61 s (bands at 320 k-points) on 16 vCPUs, summing to 2.2 min.", "BoltzTraP2, band interpolation and Boltzmann transport (12 atoms, 11 bands, 745 irreducible k-points): 38 s on 4 vCPUs (AMD EPYC).", "Together these used 38 vCPU-minutes."]}}